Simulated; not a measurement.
{"title": "NF₂• taking H from (*Si)(*SiH)₂SiH, on Si(110), with one H on each top Si atom", "sort": "abstraction by a radical", "process": "chemical etching, by neutral molecules or atoms in a vacuum, with no ions, light or solvent", "equation": "(*Si)(*SiH)₂SiH + NF₂(g) → (*Si)(*SiH)₂Si• + NHF₂(g)", "notation": "A star marks an atom that is bound to the rest of the solid, a dot a dangling bond, and (g) one molecule or atom in the gas.", "surface": "Si(110), with one H on each top Si atom.", "molecules": ["NF₂, nitrogen difluoride"], "series": [{"series": "A radical takes an atom from the surface (the surface: Si(110), with one H on each top Si atom; the site: 1; the bond: to H; the atom's end groups: H; the atom's bonds to the solid: 3)", "what_changes": "the etchant", "here": "NF₂"}, {"series": "A radical takes an atom from the surface (the etchant: NF₂; the atom's end groups: H; the atom's bonds to the solid: 3; the kind of bond: an end group's)", "what_changes": "the surface and its site", "here": "Si(110), with one H on each top Si atom; site 1; (*Si)(*SiH)₂SiH; bond to H"}], "method": {"slab": "The slab was cut from the bulk crystal, with 5 atomic layers and an H-capped back. The lowest layer and its H are held. For this record DFT relaxed all but the 24 held atoms of the slab's 84 (Si₆₀H₂₄), in a periodic cell of 11.53 by 10.87 Å at 90° (1.25 nm²) that is 25 Å high. The cell's sides and the held atoms' places were set beforehand, with our DFT code, another plane-wave PAW code.", "dft": "Plane-wave PAW DFT in VASP 6.6.1, with a cutoff of 500 eV, a 2×2 mesh of k-points shifted from Γ by 0.5 and 0.5 of a step, Gaussian smearing of 0.01 eV and a dipole correction. Each gas is one molecule in a box, at the same cutoff. The PAW datasets are VASP's F_GW_new, H_GW, N_GW_new and Si, whose projectors are applied in real space on slabs. Structures were converged on r²SCAN+rVV10's own forces, to 0.03 eV/Å unless a doubt says otherwise, by our optimiser, in which a learned potential only chooses the next point. Each energy is then a single point from a fresh start, with its total moment held at a whole number. Where a closed shell on a slab had orbitals that polarise easily, or a narrow gap, a start with opposed moments was tried too, and a triplet if that won, if the gap was narrow or, in r²SCAN+rVV10, if one atom had filled and empty levels close together. A molecule with a small gap was tried at other total moments. Other methods began from r²SCAN+rVV10's moments, and on a slab kept an open shell's total. The lowest state is given, and that search can miss a lower one. The values in HSE06-D3(BJ), rev-vdW-DF2 and RPBE are such single points on r²SCAN+rVV10's structures, and not those methods' own minima or saddles. RPBE has no dispersion term, so can put a state that dispersion binds, as it does a large adsorbed molecule, far too high. Short launches in RPBE start each run, seed its spins, and print the charges of r²SCAN+rVV10's orbitals, which they then hold still. Their energies and forces, of which VASP can warn, aren't used. HSE06's exact exchange is on VASP's coarser grid (PRECFOCK = Fast), which by an estimate puts about 1% of such cases off by 0.02 to 0.05 eV, or over 10% of a small value.", "search": "Paths were searched with the potential PET-MAD (PET-MAD-S 1.6, learned from r²SCAN without spin), with D3(BJ) added. From 1 choice of reacting atoms it relaxed 105 poses with the bonds half made, tried to climb from 11 of them to saddles, and drove the bonds from 10 other starts, and found 17 paths, repeats included. 3 of the lowest paths were then tried in DFT. The record gives one that runs downhill from the gas if there is one, and otherwise the lowest, preferring those without side reactions. Each saddle has a negative curvature in DFT, and was followed down on both sides. A lower path, or another reaction altogether, may exist. Any barrier between the gas and the path's start wasn't searched for in DFT. Beside those counts, a second search from 31 new starts, with another learned potential, offered DFT two further paths. The lowest product was also sought by a second search, from new starts.", "clusters": "A value “on a cluster” is the slab's in HSE06-D3(BJ), plus the named method's less HSE06-D3(BJ)'s on H10F2NSi4, which is cut from each structure around the reacting atoms, with H on its 7 cut bonds. A gas is its own cluster. Those runs are PySCF's, all-electron and scalar-relativistic (X2C), with density fitting and no counterpoise correction. The functionals are in x2c-TZVPPall with added diffuse functions, and the VV10 and rVV10 terms are evaluated on densities that were converged without them. CCSD(T) is on restricted Hartree–Fock orbitals in x2c-TZVPPall, with a frozen core, and without the empty natural orbitals that MP2 and HSE06 hardly fill. MP2 adds those orbitals and the step to x2c-QZVPPall with diffuse functions, without extrapolating. Whatever the cluster leaves out, such as most of a molecule's binding by dispersion, stays the hybrid's. As a test of the cut, the change from r²SCAN+rVV10 to HSE06-D3(BJ) in the barrier differs by 0.03 eV between cluster and slab, or 7% of that value. In six steps of deposition, ωB97M-V's values on a cluster lay a mean 0.07 eV (6%) from its values on the whole slab in our DFT code, mostly binding more, and 0.19 eV (25%) for one adsorption.", "zero_point_terms": "They are harmonic, from the vibrations of 10 atoms at and around the reacting bonds, with all the others held. DFT's are from central differences of 0.03 Å, which soften the turning of an X–H, so that a free H₂'s or HF's reads up to about 200i cm⁻¹. "}, "known_errors": ["For five abstractions of H from silanes and germane by H or Br atoms in the gas, whose measured activation energies are 0.03 to 0.22 eV, r²SCAN+rVV10 and HSE06-D3(BJ) gave no barrier, and CCSD(T) on r²SCAN+rVV10's paths was 67% too low, so all missed our mark. These checks, and any counts of repeated searches, are from calculations in our DFT code, another code. The quickest 26 of 28 steps that were searched afresh in both codes had the same sort of outcome, though in one a search found only a part of the path. Their r²SCAN+rVV10 barriers and other energies differed by a mean 0.018 eV (under 2%), and by at most 0.05 eV but for two reaction energies (0.13 and 0.28 eV), whose searches probably found different products. The other 2 weren't compared.", "In a random 44 steps with a whole barrier, a harder search from another seed moved that by a mean 0.04 eV (3%), and lowered no highest saddle by over 0.05 eV, but in two it found only a barrier 0.3 or 0.5 eV (5 or 48%) higher. Of eight with a partial or stray path, it lowered one by 1.05 eV (75% of those barriers' mean). Of 11 with no barrier, it gave a saddle in one. ", "Energies are electronic ones, extrapolated to no smearing, with no zero-point, thermal or entropy terms and no spin–orbit coupling. They hold for this slab and coverage, and the slab's size wasn't varied for this case."], "doubts": ["Semilocal DFT spreads an unpaired electron too widely, which usually lowers a radical's barriers, and can remove them."], "reacting_bonds": {"mechanism_searched": "The radical takes H from Si, and leaves with it.", "site_and_mechanism": "directly", "bonds_to_form": ["N85–H73"], "bonds_to_break": ["Si49–H73"]}, "outcome": "One saddle was found on the path.", "values": [{"quantity": "barrier", "definition": "The energy of the saddle less that of the path's start.", "eV": {"r²SCAN+rVV10": 0.4, "CCSD(T) on a cluster": 0.7, "HSE06-D3(BJ)": 0.49, "rev-vdW-DF2": 0.25, "RPBE": 0.4, "ωB97M-V on a cluster": 0.68}, "agreement": "The slab's 3 methods with dispersion span 0.24 eV, or 60% of r²SCAN+rVV10's value.", "zero_point_term_to_add_eV": {"r²SCAN+rVV10": -0.05}}, {"quantity": "saddle's energy from the gas", "definition": "The energy of the saddle less that of the reactants apart. It's negative where the saddle lies below the gas's level.", "eV": {"r²SCAN+rVV10": 0.27, "CCSD(T) on a cluster": 0.6, "HSE06-D3(BJ)": 0.4, "rev-vdW-DF2": 0.14, "RPBE": 0.48, "ωB97M-V on a cluster": 0.57}, "agreement": "The slab's 3 methods with dispersion agree on the sign, and span 0.26 eV, or 96% of r²SCAN+rVV10's value. RPBE, without dispersion, has the same sign as r²SCAN+rVV10.", "zero_point_term_to_add_eV": {"r²SCAN+rVV10": -0.04}}, {"quantity": "reverse barrier", "definition": "The energy of the saddle less that of the path's end.", "eV": {"r²SCAN+rVV10": 0.28, "CCSD(T) on a cluster": 0.65, "HSE06-D3(BJ)": 0.49, "rev-vdW-DF2": 0.25, "RPBE": 0.3, "ωB97M-V on a cluster": 0.61}, "agreement": "The slab's 3 methods with dispersion span 0.24 eV, or 86% of r²SCAN+rVV10's value.", "zero_point_term_to_add_eV": {"r²SCAN+rVV10": -0.18}}, {"quantity": "largest rise", "definition": "Each method's own largest rise from one state to a later one, between the reactants and the products, among the states that it calculated. In r²SCAN+rVV10 it's from the path's start to the saddle.", "eV": {"r²SCAN+rVV10": 0.4, "CCSD(T) on a cluster": 0.7, "HSE06-D3(BJ)": 0.49, "rev-vdW-DF2": 0.25, "RPBE": 0.48, "ωB97M-V on a cluster": 0.68}, "agreement": "The slab's 3 methods with dispersion span 0.24 eV, or 60% of r²SCAN+rVV10's value.", "zero_point_term_to_add_eV": {"r²SCAN+rVV10": -0.05}}, {"quantity": "adsorption energy", "definition": "The energy of the path's start less that of the reactants apart. It's negative where the gas binds, before it reacts. Only places near the reacting sites were searched.", "eV": {"r²SCAN+rVV10": -0.13, "CCSD(T) on a cluster": -0.1, "HSE06-D3(BJ)": -0.09, "rev-vdW-DF2": -0.11, "RPBE": 0.08, "ωB97M-V on a cluster": -0.11}, "agreement": "The slab's 3 methods with dispersion agree on the sign, and span 0.04 eV, or 31% of r²SCAN+rVV10's value. RPBE, without dispersion, has the opposite sign to r²SCAN+rVV10.", "zero_point_term_to_add_eV": {"r²SCAN+rVV10": 0.02}}, {"quantity": "reaction energy", "definition": "The energy of the products apart less that of the reactants apart. It's negative where the step releases energy. The surface after was relaxed from this path's end, and may not be in its lowest form.", "eV": {"r²SCAN+rVV10": 0.24, "CCSD(T) on a cluster": 0.12, "HSE06-D3(BJ)": 0.13, "rev-vdW-DF2": 0.14, "RPBE": 0.15, "ωB97M-V on a cluster": 0.14}, "agreement": "The slab's 3 methods with dispersion agree on the sign, and span 0.11 eV, or 46% of r²SCAN+rVV10's value. RPBE, without dispersion, has the same sign as r²SCAN+rVV10.", "zero_point_term_to_add_eV": {"r²SCAN+rVV10": 0.15}}, {"quantity": "reaction energy before anything leaves", "definition": "The energy of the path's end less that of the reactants apart.", "eV": {"r²SCAN+rVV10": -0.01, "CCSD(T) on a cluster": -0.05, "HSE06-D3(BJ)": -0.09, "rev-vdW-DF2": -0.11, "RPBE": 0.18, "ωB97M-V on a cluster": -0.03}, "agreement": "The slab's 3 methods with dispersion agree on the sign, and span 0.10 eV.", "zero_point_term_to_add_eV": {"r²SCAN+rVV10": 0.15}}, {"quantity": "desorption energy of what leaves", "definition": "The energy of the products apart less that of the path's end. It includes the surface's relaxation afterwards, and no barrier to it was searched for.", "eV": {"r²SCAN+rVV10": 0.25, "CCSD(T) on a cluster": 0.17, "HSE06-D3(BJ)": 0.22, "rev-vdW-DF2": 0.25, "RPBE": -0.03, "ωB97M-V on a cluster": 0.18}, "agreement": "The slab's 3 methods with dispersion agree on the sign, and span 0.03 eV, or 12% of r²SCAN+rVV10's value.", "zero_point_term_to_add_eV": {"r²SCAN+rVV10": 0.0}}], "rate_constants": {"about": "log₁₀ of rates in s⁻¹ over one saddle at one site, by harmonic transition-state theory. Each takes its method's energies, and r²SCAN+rVV10's quantum vibrations of the atoms that the zero-point terms cover, with those under 50 cm⁻¹ raised to that. The spread is that of the methods with dispersion. It isn't the whole error, since tunnelling, other paths, anharmonic motion and the other atoms' entropy are left out. None is given where a barrier is too low for the theory, or from a molecule that the method binds by under 3kT. They haven't been checked against measurements, and aren't rates of growth or etching.", "tables": [{"of": "From the gas over the saddle. It's for a free site and an ideal gas at 1 Torr, and holds while adsorbed molecules mostly desorb again. None is given where they would mostly fill the site.", "rates": [{"celsius": 25, "log10_per_second": {"r²SCAN+rVV10": -2.1, "CCSD(T) on a cluster": -7.8, "HSE06-D3(BJ)": -4.3, "rev-vdW-DF2": 0.1, "RPBE": -5.7, "ωB97M-V on a cluster": -7.3}, "spread_in_decades": 7.9}, {"celsius": 250, "log10_per_second": {"r²SCAN+rVV10": 0.0, "CCSD(T) on a cluster": -3.3, "HSE06-D3(BJ)": -1.3, "rev-vdW-DF2": 1.2, "RPBE": -2.1, "ωB97M-V on a cluster": -3.0}, "spread_in_decades": 4.5}, {"celsius": 600, "log10_per_second": {"r²SCAN+rVV10": 1.2, "CCSD(T) on a cluster": -0.7, "HSE06-D3(BJ)": 0.5, "rev-vdW-DF2": 2.0, "RPBE": 0.0, "ωB97M-V on a cluster": -0.5}, "spread_in_decades": 2.7}]}, {"of": "From the path's start over the saddle. The molecule can desorb instead, so this doesn't rank gases by how readily they react.", "rates": [{"celsius": 25, "log10_per_second": {"r²SCAN+rVV10": 5.9, "CCSD(T) on a cluster": 0.8, "HSE06-D3(BJ)": null, "rev-vdW-DF2": 8.4, "RPBE": null, "ωB97M-V on a cluster": 1.1}}]}, {"of": "Backwards from the path's end over the saddle. The molecule can desorb instead, so this doesn't rank gases by how readily they react.", "rates": [{"celsius": 25, "log10_per_second": {"r²SCAN+rVV10": 10.5, "CCSD(T) on a cluster": 4.2, "HSE06-D3(BJ)": 6.9, "rev-vdW-DF2": 11.0, "RPBE": null, "ωB97M-V on a cluster": 4.9}, "spread_in_decades": 6.8}, {"celsius": 250, "log10_per_second": {"r²SCAN+rVV10": 11.2, "CCSD(T) on a cluster": 7.6, "HSE06-D3(BJ)": 9.2, "rev-vdW-DF2": 11.5, "RPBE": null, "ωB97M-V on a cluster": 8.0}, "spread_in_decades": 3.9}, {"celsius": 600, "log10_per_second": {"r²SCAN+rVV10": 11.7, "CCSD(T) on a cluster": null, "HSE06-D3(BJ)": null, "rev-vdW-DF2": 11.9, "RPBE": null, "ωB97M-V on a cluster": null}}]}]}, "notes": ["Where two minima follow each other on the path, the saddle between them wasn't located. They can differ in conformation or in bonding.", "A separate search over sites and conformers found no product of this equation alone that lies more than 0.05 eV below this path's.", "In the potential, 5 of the 17 paths that were found reached the product with no saddle."], "states": {"about": "All of these are r²SCAN+rVV10's, unless a key names another method. An atom's number is its place in the cell, and a bonded neighbour is any atom within about 1.3 times the sum of the covalent radii, which at a saddle can be a mere contact. Energies count from the surface before the step, with any arriving gas far away. An imaginary wavenumber is from DFT's curvature along a direction that the optimiser's model gave, so its size is roughly a lower limit. Stiff vibrations are the harmonic ones above 1300 cm⁻¹, of the atoms around the reacting bonds alone. An atom's moment is that within its Voronoi cell. A slab's gap and edges are those of the whole thin slab at its k-points, surface states and underside included, so they aren't the material's own. Those points omit Γ, so they can overstate even the slab's gap, and serve only to compare states. Where a molecule has no bound empty level, its LUMO is a state of its box. The dipole is the whole cell's, and is positive where its positive end is on top. Bader's charges are left out where their basins were doubtful, and on a slab with covalent bonds between like atoms, where their signs can mislead. Hirshfeld's are on another scale, and are usually several times smaller. ", "in_order": [{"state": "the surface before the step", "is": "a minimum", "lengths_Å": {"Si49–H73": 1.49}, "stiff_vibrations_per_cm": [2145, 2145, 2150], "bonded_neighbours_Å": {"Si49": "H73 1.49, Si56 2.34, Si58 2.34, Si46 2.35", "H73": "Si49 1.49"}, "hirshfeld_charges_e": {"Si49": 0.07, "H73": -0.07}, "gap_eV": {"r²SCAN+rVV10": 2.07, "HSE06-D3(BJ)": 2.51}, "band_edges_from_the_vacuum_eV": {"r²SCAN+rVV10": {"highest_filled": -5.31, "lowest_empty": -3.23}, "HSE06-D3(BJ)": {"highest_filled": -5.54, "lowest_empty": -3.03}}, "dipole_e_Å": 0.0}, {"state": "the arriving gas", "is": "a molecule of NF₂", "bonded_neighbours_Å": {"N85": "F86 1.36, F87 1.36"}, "hirshfeld_charges_e": {"N85": 0.12}, "moments_muB": {"molecule": 1.0, "N85": 0.79}, "homo_lumo_gap_eV": {"r²SCAN+rVV10": 3.42, "HSE06-D3(BJ)": 5.02}}, {"state": "the path's start", "is": "a minimum", "energy_eV": -0.13, "lengths_Å": {"N85–H73": 2.84, "Si49–H73": 1.49}, "stiff_vibrations_per_cm": [2146, 2149, 2154], "bonded_neighbours_Å": {"Si49": "H73 1.49, Si58 2.34, Si56 2.34, Si46 2.35", "H73": "Si49 1.49", "N85": "F86 1.36, F87 1.36"}, "hirshfeld_charges_e": {"Si49": 0.05, "H73": -0.08, "N85": 0.13}, "moments_muB": {"cell": 1.0, "N85": 0.79}, "gap_eV": {"r²SCAN+rVV10": 1.22, "HSE06-D3(BJ)": 1.91}, "dipole_e_Å": 0.02}, {"state": "intermediate 1", "is": "a minimum", "energy_eV": -0.1, "lengths_Å": {"N85–H73": 2.61, "Si49–H73": 1.49}}, {"state": "the saddle", "is": "a saddle", "energy_eV": 0.27, "lengths_Å": {"N85–H73": 1.37, "Si49–H73": 1.7}, "angles_deg": {"Si49–H73–N85": 167}, "imaginary_wavenumber_per_cm": 1290, "stiff_vibrations_per_cm": [2153, 2155], "bonded_neighbours_Å": {"Si49": "H73 1.70, Si46 2.33, Si58 2.33, Si56 2.34", "H73": "Si49 1.70", "N85": "F87 1.39, F86 1.39"}, "hirshfeld_charges_e": {"Si49": 0.04, "H73": -0.03, "N85": 0.1}, "moments_muB": {"cell": 1.0, "N85": 0.43, "Si49": 0.2}, "gap_eV": {"r²SCAN+rVV10": 1.07, "HSE06-D3(BJ)": 1.57}, "dipole_e_Å": -0.21}, {"state": "the path's end", "is": "a minimum", "energy_eV": -0.01, "lengths_Å": {"N85–H73": 1.05, "Si49–H73": 2.52}, "stiff_vibrations_per_cm": [1334, 1457, 2159, 2162, 3003], "bonded_neighbours_Å": {"Si49": "Si46 2.32, Si56 2.32, Si58 2.32", "H73": "N85 1.05", "N85": "H73 1.05, F86 1.41, F87 1.41"}, "hirshfeld_charges_e": {"Si49": 0.02, "H73": 0.06, "N85": 0.05}, "moments_muB": {"cell": 1.0, "Si49": 0.51, "H73": 0.12}, "gap_eV": {"r²SCAN+rVV10": 1.1, "HSE06-D3(BJ)": 1.48}, "dipole_e_Å": -0.33}, {"state": "the surface after the step", "is": "a minimum", "stiff_vibrations_per_cm": [2150, 2152], "bonded_neighbours_Å": {"Si49": "Si56 2.33, Si58 2.33, Si46 2.33"}, "hirshfeld_charges_e": {"Si49": 0.02}, "moments_muB": {"cell": 1.0, "Si49": 0.66}, "gap_eV": {"r²SCAN+rVV10": 1.21, "HSE06-D3(BJ)": 1.57}, "band_edges_from_the_vacuum_eV": {"r²SCAN+rVV10": {"highest_filled": -5.07, "lowest_empty": -3.86}, "HSE06-D3(BJ)": {"highest_filled": -5.28, "lowest_empty": -3.71}}, "dipole_e_Å": -0.01}, {"state": "the leaving gas", "is": "a molecule of NHF₂", "lengths_Å": {"N85–H73": 1.03}, "stiff_vibrations_per_cm": [1338, 1451, 3300], "bonded_neighbours_Å": {"H73": "N85 1.03", "N85": "H73 1.03, F86 1.40, F87 1.40"}, "hirshfeld_charges_e": {"H73": 0.13, "N85": 0.05}, "homo_lumo_gap_eV": {"r²SCAN+rVV10": 6.84, "HSE06-D3(BJ)": 8.16}}]}, "structures": {"about": "Positions in Å of the reacting groups and the atoms that hold them, with the vacuum along +z. The minima and saddles are r²SCAN+rVV10's. The slab is periodic in its plane, so two bonded atoms may be printed a cell apart.", "the path's start": "Si46 5.76 2.72 12.95; Si49 5.77 4.08 14.86; Si56 3.84 5.43 14.87; Si58 7.69 5.43 14.87; H73 5.78 3.19 16.06; N85 5.27 4.09 18.70; F86 4.01 4.10 18.19; F87 5.82 5.22 18.18", "the saddle": "Si46 5.77 2.71 12.94; Si49 5.77 4.10 14.81; Si56 3.84 5.42 14.87; Si58 7.69 5.42 14.87; H73 5.75 3.12 16.20; N85 5.66 2.61 17.46; F86 4.44 3.15 17.84; F87 6.57 3.43 18.10", "the path's end": "Si46 5.76 2.70 12.94; Si49 5.76 4.13 14.76; Si56 3.83 5.42 14.88; Si58 7.69 5.42 14.88; H73 5.88 2.60 16.76; N85 5.99 2.54 17.79; F86 5.02 3.47 18.18; F87 7.19 3.26 17.92"}, "run_times": ["search for the step's paths with the learned potential PET-MAD and D3(BJ) (87 atoms): 1,722 s on 16 vCPUs (AMD EPYC).", "starts for a second search with the learned potential PET-MAD and D3(BJ) (87 atoms): 185 s on 8 vCPUs (AMD EPYC).", "searches for saddles and their ends with a learned potential, and not DFT (87 atoms): 19 s on one shared H100.", "single points on a second search's paths with the learned potential PET-MAD and D3(BJ) (87 atoms): 71 s on 4 vCPUs (AMD EPYC).", "search for the lowest product with the learned potential PET-MAD and D3(BJ) (87 atoms): 74 s on 16 vCPUs (AMD EPYC).", "first guesses at the step's saddles with the learned potential PET-MAD and D3(BJ) (87 atoms): 216 s on 16 vCPUs (AMD EPYC).", "relaxations with a learned potential, and not DFT (83 atoms): 4 s on one shared H100.", "checks of the proposed structures with the learned potential PET-MAD and D3(BJ) (87 atoms): 32 s on 8 vCPUs (Intel Xeon).", "single points of a molecule or a capped cluster in HSE06-D3(BJ), ωB97M-V, r²SCAN+rVV10, in a triple-zeta basis, in PySCF, 7 runs (3 to 17 atoms): 15 to 247 s each on 8 vCPUs (AMD EPYC, Intel Xeon).", "CCSD(T) of a molecule or a capped cluster in a triple-zeta basis, with MP2 in a quadruple-zeta one, in PySCF, 3 runs (3 to 14 atoms): 14 to 57 s each on 8 vCPUs (AMD EPYC, Intel Xeon).", "CCSD(T) of a molecule or a capped cluster in a triple-zeta basis, with MP2 in a quadruple-zeta one, in PySCF, 4 runs (13 to 17 atoms): 138 to 2,395 s each on 16 vCPUs (AMD EPYC, Intel Xeon)."]}